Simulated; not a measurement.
{"formula": "Sr(ClO4)2·4H2O", "space_group": "P-1", "property": "Seebeck coefficient against doping and temperature", "of": {"carriers": "holes"}, "method": {"name": "Boltzmann equation at a constant relaxation time, on HSE06's bands with spin–orbit coupling, as our own script fitted them to its levels and r²SCAN's", "program": "The DFT code and BoltzTraP2 26.3.1", "known_error": "In our only tests with gaps over 1 eV in r²SCAN, on three oxides and TiCoSb, whose gaps reach 2.2 eV, it fell short of all 14 measured coefficients, typically by a third. Our checks add no k-points between the lines that a note describes, so a value can occasionally be off by several times what they show, above all where many bands cross near an edge, as in a supercell."}, "notes": ["Each mass is that of one parabolic band with as many holes and the same conductivity or Seebeck coefficient.", "The values without an axis are for grains of all orientations side by side. In so low a symmetry the axes are the conductivity's principal ones, which are found anew at each doping and temperature.", "While one sign of carrier conducts, the coefficient depends on how the relaxation time changes with energy, and not on its length. The second set of values has scattering in proportion to the density of states, which in doped crystals missed measurements by more, nearly always falling short, and sometimes had the wrong sign.", "Doping only moves the Fermi level in the static crystal's bands, which is crude at 10²¹ per cm³. Phonon drag and polarons are left out, and whether the crystal can be so doped or so heated isn't calculated.", "The remaining notes are on the crystal's structure and ground state.", "The gap in r²SCAN+rVV10 is typically 20 to 30% too narrow, by our tests."], "caution": "Some of these results are doubtful; see the notes after them.", "values": {"net_doping_per_cm3": [1e+18, 1e+19, 1e+20, 1e+21], "seebeck_coefficient_microvolt_per_K": {"300 K": [799, 600, 402, 208], "600 K": [863, 664, 466, 268], "900 K": [903, 704, 506, 308]}, "seebeck_coefficient_with_scattering_by_density_of_states_microvolt_per_K": {"300 K": [758, 560, 362, 172], "600 K": [836, 637, 439, 242], "900 K": [886, 688, 490, 293]}, "seebeck_coefficient_by_axis_microvolt_per_K": {"best conducting": {"300 K": [780, 581, 383, 186], "600 K": [841, 643, 444, 246], "900 K": [883, 685, 486, 289]}, "second": {"300 K": [824, 626, 431, 239], "600 K": [null, null, null, null], "900 K": [null, null, null, null]}, "third": {"300 K": [814, 615, 415, 218], "600 K": [873, 675, 477, 279], "900 K": [913, 715, 517, 319]}}, "conductivity_over_relaxation_time_1e18_per_ohm_m_s": {"300 K": [0.0011, 0.011, 0.11, 0.99], "600 K": [0.00063, 0.0063, 0.063, 0.6], "900 K": [0.00045, 0.0045, 0.045, 0.43]}, "conductivity_over_relaxation_time_by_axis_1e18_per_ohm_m_s": {"best conducting": {"300 K": [0.0017, 0.017, 0.17, 1.5], "600 K": [0.00083, 0.0083, 0.082, 0.77], "900 K": [0.00053, 0.0053, 0.053, 0.51]}, "second": {"300 K": [0.0008, 0.008, 0.08, 0.77], "600 K": [null, null, null, null], "900 K": [null, null, null, null]}, "third": {"300 K": [0.00079, 0.0079, 0.078, 0.72], "600 K": [0.00049, 0.0049, 0.049, 0.47], "900 K": [0.00037, 0.0037, 0.036, 0.35]}}, "fermi_level_below_the_valence_band_top_eV": {"300 K": [-0.19, -0.13, -0.07, -0.01], "600 K": [-0.44, -0.32, -0.2, -0.08], "900 K": [-0.7, -0.52, -0.34, -0.16]}, "conductivity_mass_in_electron_masses": {"300 K": [26, 26, 26, 28], "600 K": [45, 45, 45, 47], "900 K": [63, 63, 63, 65]}, "seebeck_mass_in_electron_masses": {"300 K": [11, 11, 11, 10], "600 K": [8.7, 8.7, 8.7, 8.5], "900 K": [7.9, 7.9, 7.9, 7.8]}, "highest_power_factor_over_relaxation_time_1e10_W_per_m_K2_s": {"300 K": 4.3, "600 K": 4.3, "900 K": 4.1}, "doping_at_that_power_factor_per_cm3": {"300 K": 1e+21, "600 K": 1e+21, "900 K": 1e+21}, "seebeck_coefficient_at_that_power_factor_microvolt_per_K": {"300 K": 208, "600 K": 268, "900 K": 308}, "gap_of_these_bands_eV": 7.77}, "structure": {"cell": {"a": 7.034, "b": 7.36, "c": 9.736, "alpha": 87.54, "beta": 86.65, "gamma": 72.6}, "sites": [["Sr", "2i", 0.0423, 0.428, 0.226], ["H", "2i", 0.0817, 0.2169, 0.9696], ["H", "2i", 0.1503, 0.7315, 0.0271], ["H", "2i", 0.2305, 0.6694, 0.5197], ["H", "2i", 0.2468, 0.4527, 0.5117], ["H", "2i", 0.2704, 0.1425, 0.4686], ["H", "2i", 0.3463, 0.0417, 0.122], ["H", "2i", 0.4312, 0.2008, 0.3798], ["H", "2i", 0.4467, 0.1905, 0.0624], ["Cl", "2i", 0.1375, 0.0171, 0.7146], ["Cl", "2i", 0.4729, 0.6615, 0.2051], ["O", "2i", 0.0136, 0.0803, 0.2731], ["O", "2i", 0.0405, 0.6788, 0.0166], ["O", "2i", 0.0431, 0.2167, 0.682], ["O", "2i", 0.1859, 0.5685, 0.5636], ["O", "2i", 0.2386, 0.9962, 0.8416], ["O", "2i", 0.2924, 0.2466, 0.4116], ["O", "2i", 0.2797, 0.9365, 0.6021], ["O", "2i", 0.3235, 0.177, 0.1044], ["O", "2i", 0.3237, 0.42, 0.8464], ["O", "2i", 0.3822, 0.5102, 0.232], ["O", "2i", 0.3654, 0.7879, 0.0953], ["O", "2i", 0.4625, 0.7683, 0.326]], "relaxed_in": "r²SCAN+rVV10", "starting_structure": "a calculated one from the Materials Project"}, "ground_state": {"method": "r²SCAN+rVV10", "program": "dft", "energy_above_hull_meV_per_atom": 33, "magnetic_order": "none"}, "notes_on_the_results": {"notes": ["The holes are so heavy that they may hop rather than move in bands, which the calculation assumes.", "The bands are r²SCAN's, corrected by a fit to HSE06's own levels at 36 k-points. Near the edges the fit misses a point that is left out of it by about 4 meV, on average.", "The bands have a gap of 7.77 eV, against a gap of 6.46 eV in r²SCAN with spin–orbit coupling.", "Within 0.3 eV of their top, the valence bands have maxima at the zone-boundary point k = (0, 0, 0.5) (one valley), at Γ (one valley, 0.03 eV lower), at Γ (one valley, 0.06 eV lower), at the zone-boundary point k = (0.5, 0.5, 0) (one valley, 0.13 eV lower) and further off at other points. Here k is in the reciprocal axes of the conventional cell. Valleys with a barrier of under 15 meV between them count as one. Where two bands cross, the interpolation can make the crossing look like a valley.", "The sums count the calculated bands' states within 1.2 eV of the band edges, with BoltzTraP2's limit on the Fermi function's argument (fd._FD_XMAX) set to 60. For the second set, our script finds the mean squared velocity at each energy in bins of 0.005 meV, on up to eight randomly shifted k-meshes.", "BoltzTraP2 interpolated the bands from 506 k-points that symmetry leaves distinct, and misses further points near the edges by about 1 meV. The crystal's lattice planes lie up to 9.7 Å apart, so each k-point near a band edge was put on a line of 12 across the zone, at right angles to those planes. As a check, the sums were repeated with lines of half as many, and with a Fourier series that is smoother from one line to the next, each time with other random shifts. That changes the given tables of Seebeck coefficients and conductivities by 4% or less, with a coefficient's size taken as at least 86 μV/K and at most 500. Any that it changes by over 5%, or doesn't give, is null, as is an axis's coefficient wherever its conductivity is. So is any mass or power factor that rests on one, or itself changes by over 10%, or whose best doping isn't settled.", "The highest power factor is sought among the dopings of 10¹⁷ to 10²¹ per cm³ that give the coefficient the carriers' own sign, and leave the Fermi level within 0.5 eV of the gap. At 300, 600 and 900 K it is still rising at one of those limits."]}, "run_times": {"this_property": ["r²SCAN single point, 2 runs (46 atoms): 10 s (24 k-points) and 23 s (90 k-points) on 16 vCPUs (AMD EPYC).", "r²SCAN single point with band energies, 2 runs (46 atoms, 24 k-points): 14 s (bands at 29 k-points) and 25 s (bands at 110 k-points) on 16 vCPUs (AMD EPYC).", "r²SCAN+SOC single point with band energies, 6 runs (46 atoms, 24 k-points): from 16 s (bands at 11 k-points) to 3.0 min (bands at 51 k-points) on 16 vCPUs, summing to 7.7 min.", "Gaussian-process model of a hybrid's correction to the bands, 3 runs: 1 to 2 s each on 4 vCPUs (Intel Xeon), summing to 4 s.", "HSE06+SOC single point with band energies, 4 runs (46 atoms, 8 k-points, light settings): from 1.7 min (bands at 9 k-points) to 2.6 min (bands at 6 k-points) on 32 vCPUs, summing to 8.8 min.", "r²SCAN+SOC single point with band energies, 5 runs (46 atoms, 24 k-points): from 85 s (bands at 70 k-points) to 6.7 min (bands at 71 k-points) on 16 vCPUs (Intel Xeon), summing to 17 min.", "BoltzTraP2, band interpolation and Boltzmann transport, 3 runs (46 atoms, 22 bands): from 17 s to 21 s (both of those: 506 irreducible k-points) on 4 vCPUs (AMD EPYC), summing to 58 s.", "BoltzTraP2, band interpolation and search for valleys (46 atoms, 22 bands, 160 irreducible k-points): 3 s on 4 vCPUs (AMD EPYC).", "Together these used 12 vCPU-hours."]}}